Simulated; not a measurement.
{"formula": "Na2Cd(SO4)2", "space_group": "C2/c", "property": "Bader charges", "method": {"name": "r²SCAN, with Bader's analysis of the density", "program": "our DFT code", "known_error": "In our tests on over 100 crystals, our DFT code's and VASP's mean charges of an element differed by 0.01 e in the median, and by about 0.3 e at most, in perchlorates, where our DFT code's match a calculation with all the electrons."}, "notes": ["A Bader charge is not an oxidation state: in a salt it's usually smaller, and in an alloy it also counts how the atoms share the space.", "Our own script averages the atoms' charges, and gives any maximum of the density on a bond between two like atoms of a non-metal or metalloid to those atoms.", "The remaining notes are on the crystal's structure and ground state.", "The gap in r²SCAN is typically 20 to 30% too narrow, by our tests."], "values": {"mean_charges_e": {"Na": 0.91, "Cd": 1.5, "S": 4.07, "O": -1.43}, "mean_basin_volumes_Å3": {"Na": 8.7, "Cd": 14.0, "S": 3.5, "O": 15.4}}, "structure": {"cell": {"a": 10.005, "b": 8.211, "c": 8.606, "beta": 113.86}, "sites": [["Na", "8f", 0.1379, 0.0551, 0.436], ["Cd", "4e", 0, 0.5657, 0.25], ["S", "8f", 0.1895, 0.2866, 0.1883], ["O", "8f", 0.1157, 0.1283, 0.1336], ["O", "8f", 0.1363, 0.4106, 0.0524], ["O", "8f", 0.1497, 0.2288, 0.7527], ["O", "8f", 0.1587, 0.3461, 0.3348]], "relaxed_in": "r²SCAN", "starting_structure": "a measured one from the Crystallography Open Database"}, "ground_state": {"method": "r²SCAN", "program": "our DFT code", "energy_above_hull_meV_per_atom": 0, "magnetic_order": "none"}, "run_times": {"this_property": ["Our DFT code, r²SCAN single point with Bader charges (26 atoms, 147 k-points): 20 s on 16 vCPUs (AMD EPYC)."]}}